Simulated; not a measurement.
{"formula": "NH4SmHP3O10", "space_group": "P-1", "property": "band gap under pressure", "method": {"name": "r²SCAN+rVV10, from cells of slightly less and more volume with the shape and atoms relaxed, at 0 K", "program": "our DFT code", "known_error": "In our tests of r²SCAN on nine mostly stiff crystals without moments, the gap's dE/d ln V was on average 1.0 eV from the measured one and its dE/dP 7 meV per GPa, though a soft crystal's error per GPa can be many times that; none of those tests used our PAW files with 4f in the core."}, "notes": ["Its molecules, chains or layers are only weakly bound to one another, so the modulus, and any slope per GPa, is rough.", "With 4f held in the core, the band edges are those of the other electrons, and the real crystal may have a 4f level between them.", "The remaining notes are on the crystal's structure and ground state.", "Sm is calculated as trivalent, with its 4f electrons held in the core, so their moment and levels are left out. Its PAW file is pslibrary's, regenerated with an added f projector that was set by agreement with VASP.", "Sm's empty 4f level may really lie below the conduction band, and narrow the gap.", "The gap in r²SCAN+rVV10 is usually too narrow, unless a real 4f level lies inside it."], "caution": "Some of these results are doubtful; see the notes after them.", "values": {"gap_slope_with_pressure_meV_per_GPa": 72.5, "gap_slope_with_log_volume_eV": -3.17, "least_direct_gap_slope_with_log_volume_eV": null, "hydrostatic_bulk_modulus_GPa": 43.7}, "structure": {"cell": {"a": 6.961, "b": 7.674, "c": 8.558, "alpha": 73.13, "beta": 73.71, "gamma": 82.53}, "sites": [["N", "2i", 0.1982, 0.2159, 0.0295], ["H", "2i", 0.106, 0.2478, 0.9499], ["H", "2i", 0.1486, 0.1047, 0.1274], ["H", "2i", 0.1955, 0.321, 0.0818], ["H", "2i", 0.3101, 0.6948, 0.0787], ["H", "2i", 0.3439, 0.194, 0.9609], ["Sm", "2i", 0.2283, 0.1308, 0.5072], ["P", "2i", 0.145, 0.5347, 0.6401], ["P", "2i", 0.3275, 0.806, 0.3416], ["P", "2i", 0.3278, 0.7266, 0.8139], ["O", "2i", 0.0436, 0.3486, 0.3358], ["O", "2i", 0.1331, 0.9265, 0.3698], ["O", "2i", 0.13, 0.3333, 0.6783], ["O", "2i", 0.1978, 0.8915, 0.7556], ["O", "2i", 0.2514, 0.6405, 0.0087], ["O", "2i", 0.2759, 0.5982, 0.4493], ["O", "2i", 0.2827, 0.5602, 0.7508], ["O", "2i", 0.4121, 0.7986, 0.1625], ["O", "2i", 0.4503, 0.2535, 0.2411], ["O", "2i", 0.4644, 0.8669, 0.4246]], "relaxed_in": "r²SCAN+rVV10", "starting_structure": "a measured one from the Crystallography Open Database"}, "ground_state": {"method": "r²SCAN+rVV10", "program": "our DFT code", "energy_above_hull_meV_per_atom": 0, "band_gap_eV": 6.2, "magnetic_order_without_4f_moments": "none"}, "notes_on_the_results": {"notes": ["With 2% less and more volume (steps of 0.02 in ln V), and the shape and atoms relaxed, the pressure changes by +0.92 and −0.83 GPa, which is a bulk modulus of 43.7 GPa. Each 1% of volume changes a by 0.16%, b by 0.54% and c by 0.22%, and the angles too.", "The r²SCAN+rVV10 gap changes by +59 meV when squeezed and by −67 meV when stretched, so dE/d ln V is −3.17 eV and dE/dP is 72.5 meV per GPa.", "The least direct gap changes by +52 meV when squeezed and by −87 meV when stretched. Those make no single slope. The squeezed side alone gives a dE/d ln V of −2.61 eV and the stretched side −4.35, and neither counts as a result."]}, "run_times": {"this_property": ["Our DFT code, r²SCAN+rVV10 relaxation in a fixed cell, 11 runs (40 atoms, 100 k-points): from 22 s (1 step) to 89 s (10 steps) on 16 vCPUs (AMD EPYC), summing to 11 min.", "Our DFT code, r²SCAN+rVV10 single point with band energies, 3 runs (40 atoms): from 17 s (36 k-points, bands at 48 k-points) to 23 s (24 k-points, bands at 79 k-points) on 16 vCPUs (AMD EPYC), summing to 61 s.", "Together these used 3.3 vCPU-hours."]}}